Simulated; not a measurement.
{"formula": "K4Ce3PuS8", "space_group": "R-3m", "property": "electric field gradients and quadrupole couplings", "method": {"name": "r²SCAN+rVV10", "program": "dft", "known_error": "In our tests on 74 crystals, none a known magnet or with a U, 83 quadrupole couplings lay typically 10% from the measured ones, but small ones can be far off, and in four salts with nearly degenerate d orbitals Fe's Mössbauer splittings were mostly 1.6 to 3 times too large."}, "notes": ["The gradients are for atoms at rest. Vzz is the tensor's principal value of largest size. A coupling is the size of eQVzz/h, for the isotope's tabulated quadrupole moment Q (Stone, IAEA, INDC(NDS)-0833, 2021). A site's number counts its element's sites in the structure's order.", "Spin–orbit coupling is left out, which can move the gradients at and beside Ce and Pu. In our tests it moved some heavy elements' by next to nothing, and Bi's in Bi₂Se₃ by over half.", "The remaining notes are on the crystal's structure and ground state.", "r²SCAN leaves the 4f electron of trivalent Ce at the Fermi level, which can make an insulator a metal. A partly filled 4f shell has several states in r²SCAN, and a calculation can end in one that is up to 0.1 eV per atom above the lowest.", "A partly filled 5f shell has several states in r²SCAN, and a calculation can end in one that is up to 0.1 eV per atom above the lowest, with another gap and another ranking of the magnetic orders.", "r²SCAN puts the filled 5f levels of plutonium too high and the empty ones too low, so the real gap may be much wider than r²SCAN's.", "The ground state's two gaps alone don't show whether spin–orbit coupling has inverted the bands.", "r²SCAN+rVV10 can choose the wrong magnetic order, or give one to a crystal that really has none."], "caution": "The crystal's structure or ground state is in some doubt; see the notes after the results.", "values": {"sites": {"K1": {"Vzz_1e21_V_per_m2": -1.21, "asymmetry": 0.05, "Vzz_axis": "along c", "isotope": "39K", "quadrupole_coupling_size_MHz": 1.77, "highest_NQR_line_MHz": 0.884}, "K2": {"Vzz_1e21_V_per_m2": -1.36, "asymmetry": 0.11, "Vzz_axis": "along c", "isotope": "39K", "quadrupole_coupling_size_MHz": 1.98, "highest_NQR_line_MHz": 0.991}, "Ce": {"Vzz_1e21_V_per_m2": null}, "Pu": {"Vzz_1e21_V_per_m2": null}, "S1": {"Vzz_1e21_V_per_m2": 0.45, "asymmetry": 0.16, "isotope": "33S", "quadrupole_coupling_size_MHz": 0.749, "highest_NQR_line_MHz": 0.376}, "S2": {"Vzz_1e21_V_per_m2": 0.82, "asymmetry": 0.61, "isotope": "33S", "quadrupole_coupling_size_MHz": 1.38, "highest_NQR_line_MHz": 0.731}}}, "structure": {"cell": {"a": 8.391, "c": 21.728}, "sites": [["K", "3a", 0, 0, 0], ["K", "9e", 0.5, 0, 0], ["Ce", "9d", 0.5, 0, 0.5], ["Pu", "3b", 0, 0, 0.5], ["S", "6c", 0, 0, 0.2371], ["S", "18h", 0.164, 0.836, 0.5694]], "relaxed_in": "r²SCAN+rVV10", "starting_structure": "a calculated one from the Alexandria database"}, "ground_state": {"method": "r²SCAN+rVV10", "program": "dft", "energy_above_hull_meV_per_atom": 0, "magnetic_order": "ferrimagnetic"}, "notes_on_the_results": {"notes": ["In 10²¹ V/m², Vzz comes out as +5.24 (asymmetry 0.08) at Ce and +14.3 (asymmetry 0.11) at Pu. That isn't given as a value, since the f shell may be partly filled, and this calculation can't be relied on for which of its orbitals are filled.", "The gradients are those of the magnetic state, whose order, uneven filling of the orbitals or slight distortion can give a site a gradient or an asymmetry that the structure's symmetry forbids. Where it makes a site's atoms differ, the largest is given. Vzz runs from +5.03 to +5.24 at Ce and from +0.69 to +0.82 at S2. An NQR line leaves out the hyperfine field of that order, which would split it.", "The remaining notes are on the crystal's structure and ground state.", "The ground state's moments on plutonium are the spins alone, without the orbital moments that spin–orbit coupling brings. The real moments on plutonium, and their order, may be quite different, or they may vanish.", "A distortion to a lower symmetry strains the crystal by up to 0.2%, which is averaged out in the structure that is given."]}, "run_times": {"this_property": ["r²SCAN+rVV10 single point with electric field gradients (16 atoms, 108 k-points, spin-polarised): 1.8 min on 16 vCPUs (AMD EPYC)."]}}